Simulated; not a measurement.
{"material": "amorphous Si₆₅Ta₃₅ oxide", "family": "silicate, aluminate and oxynitride glasses", "design": {"Al": 0, "Mg": 0, "Sr": 0, "La": 0, "Y": 0, "Sc": 0, "Ta": 35, "Ti": 0, "nitrogen": 0}, "nominal_atomic_percent": {"Si": 20.47, "Ta": 11.02, "O": 68.5}, "method": "A learned potential (a NEP fitted to r²SCAN) cooled 16 melts of about 399 atoms from 3815 K at 7 K/ps in LAMMPS. Anions were kept from pairing in the melts, and any percentage of N in the name is of the anions. The densities and neighbours are the potential's, at 300 K, over the 16 that stayed amorphous. The mean coordination counts the anions around a cation, which lie within 2.1 Å of Si and 2.6 Å of Ta. The neighbours are counted in the same way. The rest are means over small cells, which the potential quenched faster. r²SCAN in the DFT code relaxed the atoms without spin, in a cell whose volume the potential had set, and HSE06 was run on the result. A gap lies between a cell's highest filled and lowest empty levels at Γ, so tail and defect states count. The formation energy is from the elements' crystals and O₂ and N₂ molecules, with no correction. The quench is many orders of magnitude faster than any real melt's, and the glass has no hydrogen or pores, so a deposited film may be denser or lighter. This composition may crystallise or unmix when it is really melted.", "check_against_measurements": {"summary": "This method's density was compared with 56 measurements on bulk silicate, aluminate and oxynitride glasses, of which 23 were new after the potential's last refit. It was 4% low on average and 11% low at worst, in the only glass with Ta, and a change between two glasses was off by 3.7% (root mean square). Only one glass had Ti, and every one with nitrogen also had Mg, Sr, Sc, Y or La. The number density is the same quantity over the known mean mass, so it has the same errors. No deposited film was compared, and nor was any gap, formation energy or coordination number.", "properties": {"density": {"bar": "met", "least_change_taken_as_resolved": "8%"}, "number density": {"bar": "met", "least_change_taken_as_resolved": "8%"}}}, "density_g_per_cm3": {"mean": 3.847, "standard_error": 0.015}, "atoms_per_nm3": {"mean": 63.225, "standard_error": 0.237}, "mean_coordination": {"mean": 4.411, "standard_error": 0.007}, "formation_energy_ev_per_atom": {"mean": -2.921, "standard_error": 0.002}, "r2scan_gap_ev": {"mean": 4.163, "standard_error": 0.054}, "hse06_gap_ev": {"mean": 5.296, "standard_error": 0.055}, "each_glass_density_g_per_cm3": [3.82, 3.845, 3.908, 3.981, 3.858, 3.836, 3.748, 3.856, 3.866, 3.731, 3.864, 3.863, 3.891, 3.777, 3.873, 3.84], "neighbours": {"Si": {"O": {"number": 4.001, "distance_angstrom": 1.624}}, "Ta": {"O": {"number": 5.175, "distance_angstrom": 1.951}}}, "small_cells": {"asked": 6, "relaxed": 6, "with_hse06": 6, "whose_relaxation_ended_early": 0, "with_crystalline_order": 0}, "run_times": ["a learned potential's quench at 7 K/ps in LAMMPS, 4 melts to a run, 4 runs (400 atoms): 2,882 to 3,928 s each on 4 vCPUs (AMD EPYC, Intel Xeon).", "a learned potential's quench of 6 small cells in LAMMPS (76 atoms): 165 s on 4 vCPUs (Intel Xeon).", "r²SCAN relaxation, 6 runs (76 to 83 atoms): 30 to 50 s each on 16 vCPUs (AMD EPYC, Intel Xeon).", "r²SCAN single point, 6 runs (76 to 83 atoms): 4 to 9 s each on 16 vCPUs (AMD EPYC, Intel Xeon).", "HSE06 single point, 6 runs (76 to 83 atoms): 11 to 28 s each on 16 vCPUs (AMD EPYC, Intel Xeon)."]}